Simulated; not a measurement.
{"formula": "BaTiO3", "space_group": "Pm-3m", "property": "an error bar on a formation energy", "method": {"name": "BEEF-vdW's ensemble, starting from the crystal as relaxed in r²SCAN", "program": "VASP 6.6.1", "settings": {"compare": "elements"}, "run_in": "BEEF-vdW", "as_run": ["Energies in BEEF-vdW, by VASP. Each spread is one standard deviation over its ensemble of functionals, with the structures and densities held.", "The crystal was relaxed again in BEEF-vdW, without spin, as its ground state had no moments, and its volume grew by 2.9%."], "by_quantity": ["formation energy: BEEF-vdW, with its ensemble's spread"], "in_general": "The crystal, its elements and competing phases are relaxed in BEEF-vdW, a trained functional with an ensemble of variants (Wellendorff et al., 2012). Of our 124 nonmagnetic compounds, 65% had a measured enthalpy within one spread. BEEF-vdW's formation enthalpies were 0.18 eV per atom too shallow for insulators, 0.12 for carbides, nitrides and borides, and about right for intermetallics. The spread misses errors that all variants share, as in NiO. VASP gives the energies, their parts, forces and stresses, and ASE makes the ensemble's members from the parts. Our own scripts step the structures to their minima, take differences between phases, and work out the members' spread and shares."}, "notes": ["Energies in BEEF-vdW, by VASP. Each spread is one standard deviation over its ensemble of functionals, with the structures and densities held.", "It wasn't set against any competing phase."], "structure": {"cell": {"a": 3.994}, "sites": [["Ba", "1a", 0, 0, 0], ["Ti", "1b", 0.5, 0.5, 0.5], ["O", "3c", 0, 0.5, 0.5]], "relaxed_in": "r²SCAN", "starting_structure": "a calculated one from the Materials Project"}, "values": {"formation_energy_in_BEEF-vdW_in_eV_per_atom": -3.138, "spread_of_the_formation_energy_over_BEEF-vdW's_ensemble_in_eV_per_atom": 0.304}, "notes_on_the_results": {"notes": ["The crystal was relaxed again in BEEF-vdW, without spin, as its ground state had no moments, and its volume grew by 2.9%.", "Formation energy: −3.138 eV per atom, with a spread of 0.304, from bcc Ba (space group Im-3m), hcp Ti (space group P6_3/mmc) and O₂ molecules."], "on_the_method": {"uncertainty_of_the_calculation": {"formation energy": "0.3 eV per atom"}}}, "run_times": {"this_calculation": ["VASP, BEEF-vdW single point, 2 runs (5 atoms): 16 s (5×5×5 k-mesh, light settings) and 21 s (500 k-points) on 16 vCPUs (Intel Xeon).", "The learned potential PET-OMat, finite-difference Hessian to precondition DFT's relaxation (5 atoms): 11 s on 4 vCPUs (AMD EPYC).", "VASP, BEEF-vdW relaxation (5 atoms, 5×5×5 k-mesh, 3 steps): 48 s on 16 vCPUs (AMD EPYC).", "VASP, BEEF-vdW single point with its error ensemble, 4 runs: from 15 s (1 atom, 12×12×12 k-mesh) to 4.4 min (2 atoms, 1 k-point, spin-polarised) on 16 vCPUs (AMD EPYC), summing to 5.6 min.", "Together these used 1.9 vCPU-hours."]}}